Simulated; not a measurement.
{"formula": "Fe2Pd(P2O7)2", "space_group": "P2_1/c", "property": "electronic permittivity and Born charges", "method": {"name": "HSE06 perturbation theory, with the ions held, on the structure from r²SCAN+U (U = 2.5 eV on Fe), in its magnetic order and averaged over that order's domains", "program": "dft", "known_error": "In our tests of HSE06 on 15 magnetic insulators, beside four in which it gave no value or didn't finish, the electronic permittivity was typically 6% from the measured one, and no crystal's mean error was much over 10%, except in two compounds of Eu, whose values were 20 and 51% too high."}, "notes": ["The indices and the reflectance, at normal incidence, hold well below the gap and above the vibrations, and the polarisability is by Clausius and Mossotti's relation. A single permittivity is a mean over directions, and the single index and the reflectance follow from the mean electronic permittivity. The principal indices are listed lowest first, and the birefringence is their spread.", "Tensors have x along a and y in the plane of a and b, and a Born tensor is that of the atom at its site's listed position, with a row for each direction of the field. An element's sites are numbered in the structure's order.", "The structure's stability wasn't tested in HSE06.", "The remaining notes are on the crystal's structure and ground state.", "In our tests on oxides, the gap in r²SCAN with a U missed measured ones by 0.5 eV on average, and was about as often too wide as too narrow.", "r²SCAN+U can choose the wrong magnetic order, or give one to a crystal that really has none."], "structure": {"cell": {"a": 6.672, "b": 5.213, "c": 17.014, "beta": 110.92}, "sites": [["Fe", "4e", 0.2193, 0.2529, 0.3792], ["Pd", "2a", 0, 0, 0], ["P", "4e", 0.1134, 0.2455, 0.6685], ["P", "4e", 0.4494, 0.2253, 0.5939], ["O", "4e", 0.0185, 0.525, 0.8796], ["O", "4e", 0.0337, -0.0052, 0.1222], ["O", "4e", 0.1347, 0.228, 0.2585], ["O", "4e", 0.2622, 0.21, 0.0106], ["O", "4e", 0.3507, 0.2209, 0.6669], ["O", "4e", 0.3782, 0.5747, 0.3824], ["O", "4e", 0.4744, 0.0441, 0.4114]], "relaxed_in": "r²SCAN+U (U = 2.5 eV on Fe)", "starting_structure": "a guess, made by putting other elements into another crystal's structure, and relaxing or resizing it with learned potentials"}, "values": {"electronic_permittivity": 3.07, "refractive_index": 1.75, "principal_refractive_indices": [1.74, 1.742, 1.775], "birefringence": 0.035, "reflectance_below_the_gap": 0.075, "electronic_polarisability_Å3_per_formula_unit": 26.9, "electronic_permittivity_tensor": [[3.05, 0, -0.05], [0, 3.03, 0], [-0.05, 0, 3.13]], "born_charges_e": [{"site": "Fe", "mean": 4.12, "tensor": [[3.86, 0.27, -0.12], [-0.12, 4.43, 0.01], [-0.03, 0.42, 4.09]]}, {"site": "Pd", "mean": 1.66, "tensor": [[1.97, 0.69, -0.42], [0.65, 0.95, 0.29], [-0.3, 0.16, 2.06]]}, {"site": "P1", "mean": 4.19, "tensor": [[3.97, 0.37, 0.41], [0.33, 3.91, 0.15], [-0.75, -0.72, 4.7]]}, {"site": "P2", "mean": 4.22, "tensor": [[4.73, -0.46, 0.18], [0.19, 4.35, 0.04], [0.58, -0.38, 3.57]]}, {"site": "O1", "mean": -1.88, "tensor": [[-1.75, 1.09, -0.35], [1.05, -2.56, 0.54], [-0.04, 0.24, -1.33]]}, {"site": "O2", "mean": -1.83, "tensor": [[-1.36, -0.44, 0.15], [-0.46, -1.97, -0.53], [0.29, -0.71, -2.15]]}, {"site": "O3", "mean": -2.01, "tensor": [[-1.02, 0.03, 0.27], [0.01, -1.05, 0.14], [0.58, -0.07, -3.96]]}, {"site": "O4", "mean": -1.83, "tensor": [[-2.02, -0.61, -0.62], [-0.6, -1.18, -0.19], [-0.55, -0.29, -2.29]]}, {"site": "O5", "mean": -1.91, "tensor": [[-3.2, 0.1, 0.83], [0.01, -0.99, 0], [0.79, 0.1, -1.53]]}, {"site": "O6", "mean": -1.94, "tensor": [[-2.11, -1.13, -0.3], [-1.16, -2.64, -0.31], [-0.36, -0.31, -1.06]]}, {"site": "O7", "mean": -1.97, "tensor": [[-2.07, 1.3, -0.25], [1.09, -2.76, 0.15], [-0.36, 0.31, -1.07]]}]}, "ground_state": {"method": "r²SCAN+U", "program": "dft", "energy_above_hull_meV_per_atom": 0, "magnetic_order": "antiferromagnetic"}, "run_times": {"this_property": ["HSE06 single point (84 atoms, 6 k-points, spin-polarised): 4.0 min on 16 vCPUs (Intel Xeon).", "HSE06 DFPT permittivity and Born charges with their ground state (84 atoms, 6 k-points, further k-points of its own for the field's response, spin-polarised): 37 min on 32 vCPUs (Intel Xeon).", "Together these used 21 vCPU-hours."]}}